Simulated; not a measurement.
{"formula": "Ca2RuSbO6", "space_group": "P2_1/c", "property": "magnetic ordering temperature, exchange couplings and magnons", "method": {"name": "r²SCAN fit to collinear orders' energies, with a classical Monte Carlo", "program": "The DFT code and UppASD 6.0.2", "known_error": "On insulators in our tests, it came within a quarter of the measured ordering temperature for 8 of 17, and was mostly too high."}, "notes": ["The couplings are from the energies of collinear orders, with the relaxed crystal held. 18 runs were made, in cells of up to 40 atoms. The k-meshes have 45 to 90 points.", "The magnons are from linear spin-wave theory without anisotropy.", "The Curie–Weiss temperature is much rougher than an ordering temperature, and can have the wrong sign where couplings compete.", "A coupling's neighbours are the number of such pairs that an atom of its first site has, on average.", "With the same couplings, quantum spins S would have mean-field and Curie–Weiss temperatures (S + 1)/S times as large as these classical ones.", "The values leave out spin–orbit coupling.", "The remaining notes are on the crystal's structure and ground state.", "The magnetic orders were compared without spin–orbit coupling, which is strong on Ru, and can change which is lowest.", "r²SCAN can choose the wrong magnetic order, or give one to a crystal that really has none."], "caution": "Some of these results are doubtful; see the notes after them.", "values": {"neel_temperature_K": 13, "mean_field_temperature_K": 17, "curie_weiss_temperature_K": -16, "model_keeps_the_order": true, "magnon_bandwidth_meV": 9.8, "fastest_magnon_speed_km_per_s": 6.3, "slowest_magnon_speed_km_per_s": 2.8, "mean_spins_with_what_they_induce_μB": {"Ru": 1.0}, "chief_couplings": [{"pair": "Ru–Ru", "distance_Å": 5.41, "neighbours": 2, "spins": "opposed", "J_meV": 0.05}, {"pair": "Ru–Ru", "distance_Å": 5.46, "neighbours": 4, "spins": "parallel", "J_meV": 0.08}, {"pair": "Ru–Ru", "distance_Å": 5.53, "neighbours": 4, "spins": "opposed", "J_meV": -0.89}, {"pair": "Ru–Ru", "distance_Å": 5.67, "neighbours": 2, "spins": "parallel", "J_meV": -0.09}, {"pair": "Ru–Ru", "distance_Å": 7.71, "neighbours": 2, "spins": "opposed", "J_meV": -0.17}, {"pair": "Ru–Ru", "distance_Å": 7.84, "neighbours": 2, "spins": "opposed", "J_meV": -0.24}]}, "structure": {"cell": {"a": 5.408, "b": 5.673, "c": 9.338, "beta": 124.3}, "sites": [["Ca", "4e", 0.232, 0.0574, 0.7503], ["Ru", "2a", 0, 0, 0], ["Sb", "2d", 0.5, 0, 0.5], ["O", "4e", 0.152, 0.1901, 0.4503], ["O", "4e", 0.2553, 0.706, 0.4474], ["O", "4e", 0.3544, 0.0382, 0.2516]], "relaxed_in": "r²SCAN", "starting_structure": "a calculated one from the Alexandria database"}, "ground_state": {"method": "r²SCAN", "program": "dft", "energy_above_hull_meV_per_atom": 62, "magnetic_order": "antiferromagnetic"}, "notes_on_the_results": {"notes": ["They are fitted to E = −Σ J e·e over pairs of unit vectors, so a positive J favours parallel spins. There are 7 couplings, out to 9.3 Å, which take in those of longer bonds. Of the couplings, 1 is too small to tell from none, and taken as none. The fit has no separate term for one bond within that reach, at 7.84 Å, so its coupling is either missing or taken in by others. The fit misses the energies by 0.04 meV per spin, where those energies span 4.3 meV per spin. So large a misfit could hide weak couplings that matter, so the results are rough.", "All of one atom's couplings add up to: Ru +4.43 meV. In such a sum each counts as positive where it favours this order. In the model, parallel spins lie 4.3 meV per spin above this order, with the structure held.", "In the model this order is stable against every small turn, so no spiral, canting or other order lies lower.", "The remaining notes are on the crystal's structure and ground state.", "Without a U, the gap in r²SCAN of a compound with moments on an open d shell can be several times too narrow."]}, "run_times": {"this_property": ["r²SCAN single point, 18 runs (spin-polarised): from 15 s (20 atoms, 90 k-points) to 42 s (40 atoms, 54 k-points) on 16 vCPUs (AMD EPYC), summing to 7.6 min.", "UppASD, classical Heisenberg Monte Carlo temperature scan with the model's ground state and spin waves (4 spins and 32 couplings per cell, supercells of some thousands of spins): 19 s on 16 vCPUs (AMD EPYC).", "Together these used 2.1 vCPU-hours."]}}